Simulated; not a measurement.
{"formula": "Ba2Mn(OH)6", "space_group": "P2_1/c", "property": "effective masses", "method": {"name": "r²SCAN+U without spin–orbit coupling or phonons, as the bare bands' conductivity masses, averaged over each edge's carriers at 300 K", "program": "The DFT code and BoltzTraP2 26.3.1"}, "notes": ["A carrier's mass is the harmonic mean over directions.", "The distance to the next band is the least at one k-point, among the states within 0.1 eV of the edge.", "The moments are held in their order, which a real crystal may have lost at 300 K. Another order, even of nearly the same energy, can halve or double a heavy mass.", "Values are capped at 50 mₑ. A heavier mass is only rough, and the interpolation's noise can make it far too light.", "These masses can depend strongly on the U, and with the same U two codes differed by a quarter in one of our tests. Real carriers in such a crystal may hop as small polarons, which are left out.", "Coordinates of k are in the reciprocal axes of the conventional cell.", "The remaining notes are on the crystal's structure and ground state.", "In our tests on oxides of divalent Mn or Ni, the gap in r²SCAN with a U was mostly too narrow, by up to 1.8 eV.", "r²SCAN+U can choose the wrong magnetic order, or give one to a crystal that really has none."], "caution": "Some of these results are doubtful; see the notes after them.", "structure": {"cell": {"a": 6.031, "b": 6.395, "c": 10.409, "beta": 124.83}, "sites": [["Ba", "4e", 0.27, 0.0619, 0.7467], ["Mn", "2a", 0, 0, 0], ["O", "4e", 0.1671, 0.0198, 0.2493], ["O", "4e", 0.2226, 0.7205, 0.0379], ["O", "4e", 0.3598, 0.2138, 0.0458], ["H", "4e", 0.3175, 0.5733, 0.8154], ["H", "4e", 0.3157, 0.7109, -0.0127], ["H", "4e", 0.284, 0.174, 0.4697]], "relaxed_in": "r²SCAN+U (U = 1.7 eV on Mn)", "starting_structure": "a measured one from the Crystallography Open Database"}, "values": {"electron_mass_mₑ": 0.44, "electron_masses_by_direction_mₑ": {"along b": 0.43, "along a": 0.43, "normal to the ab plane": 0.46}, "electron_density_of_states_mass_mₑ": 0.43, "effective_density_of_conduction_states_at_300_K_per_cm3": 7.1e+18, "conduction_bottom_at": "Γ", "distance_to_the_next_conduction_band_of_its_spin_eV": 1.29, "hole_mass_mₑ": 23, "hole_masses_by_direction_mₑ": {"along b": 12, "at 2° from the normal to the ab plane": 30, "at 2° from a": "over 50"}, "hole_density_of_states_mass_mₑ": 12, "effective_density_of_valence_states_at_300_K_per_cm3": 1e+21, "valence_top_at": "zone-boundary point k = (0, 0, 0.5)", "distance_to_the_next_valence_band_of_its_spin_eV": 0.61}, "ground_state": {"method": "r²SCAN+U", "program": "dft", "energy_above_hull_meV_per_atom": 0, "magnetic_order": "antiferromagnetic"}, "notes_on_the_results": {"notes": ["Holes, whose edge lies at the zone-boundary point k = (0, 0, 0.5): 12.1 mₑ along b, 29.7 at 2° from the normal to the ab plane and 69 at 2° from a, with a harmonic mean of 22.9. Their density-of-states mass, with all bands and valleys, is 12.0 mₑ. At the edge's own wavevector, the next band of its spin lies 0.69 eV lower. Among the states within 0.1 eV of the edge, that vertical distance falls to about 0.61 eV."], "on_the_method": {"known_error": "We have no test on magnets or on bands as narrow as its holes', whose masses depend strongly on the functional and the U, and whose real carriers often hop as small polarons."}}, "run_times": {"this_property": ["r²SCAN+U single point with band energies, 5 runs (30 atoms, 120 k-points, spin-polarised): from 39 s (bands at 82 k-points) to 86 s (bands at 320 k-points) on 16 vCPUs (AMD EPYC), summing to 5.0 min.", "BoltzTraP2, band interpolation and Boltzmann transport (30 atoms, 4 bands, 478 irreducible k-points): 6 s on 4 vCPUs (AMD EPYC).", "Together these used 80 vCPU-minutes."]}}